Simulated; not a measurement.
{"material": "amorphous C₇₄H₂₆ at 2.023 g/cm³", "family": "covalent amorphous films", "design": {"base": "C", "second": "H", "second_percent": 26, "third": null, "third_percent": 0, "fourth": null, "fourth_percent": 0, "packing": 70}, "nominal_atomic_percent": {"C": 74.0, "H": 26.0}, "method": "One cell of this glass, which learned potentials quenched from the melt and DFT then relaxed. One cell's values scatter about the glass's. Springs hindered gas molecules from forming while it was hot, and where there is Si they also hinder any O from bonding to C or H. The density is an input. So fast a quench leaves far more dangling bonds than a real film has, and the composition may really crystallise or unmix. VASP then calculated the cells in r²SCAN+rVV10 at one k-point, without spin. A cell counts as relaxed if no force is over 0.15 eV/Å. A learned potential proposes how the ions follow a strain or a field, and directions in which it slides are pinned. That can leave one cell's modulus a fifth too high. The moduli are Voigt's averages, an upper bound. Neighbours are counted within 0.4 Å of the sum of their covalent radii but not across four-membered rings, and their means are over the atoms other than hydrogen. The mean bond length averages each kind of bond's median, and leaves out bonds to hydrogen. The formation energy is from the elements' crystals and molecules, whose runs had their own cutoff and k-meshes, with no correction. The electrons' responses are plain r²SCAN's. The spectrum is of independent electrons on a finer mesh, with the empty bands raised by HSE06's shift. The index is at 633 nm, from ε∞ in a finite field, with that spectrum's dispersion. A defect's absorption can pull a cell's index below √ε∞.", "check_against_measurements": {"summary": "Against measurements on deposited films, at their measured densities, this method's mean error, and its root-mean-square error in a change, were: Young's modulus 15% high and 31% (9 cases, and 4 with no value); index 31% high and 76% (10 cases, and 7 with no value); dielectric constant κ 4% low and 23% (13 cases, and 1 with no value). Over amorphous materials of all sorts, they were 1% high and 2% for 50 bond lengths, and 1% high and 13% for 53 coordination numbers. The index did no better than predicting no change. No formation energy or thermal conductivity was compared.", "properties": {"Young's modulus": {"bar": "missed, with an error in a change of 31%, against a bar of 22% and 143% for predicting no change", "least_change_taken_as_resolved": "37%"}, "dielectric constant κ": {"bar": "missed, with an error in a change of 23%, against a bar of 15% and 40% for predicting no change", "least_change_taken_as_resolved": "27%"}, "mean bond length": {"bar": "missed, with an error in a change of 2.7% among films, against a bar of 2% and 22% for predicting no change", "least_change_taken_as_resolved": "4%"}, "mean coordination number": {"bar": "missed, with an error in a change of 13% (15% among films), against a bar of 10% and 69% for predicting no change", "least_change_taken_as_resolved": "17%"}}, "failed": {"refractive index": "an error in a change of 76%, against a bar of 3.5% and 18% for predicting no change"}}, "atoms_in_the_cell": {"C": 91, "H": 32}, "density_g_per_cm3": 2.023, "youngs_modulus_gpa": 191.472, "mean_coordination": 3.231, "mean_bond_length_angstrom": 1.437, "formation_energy_ev_per_atom": 0.273, "pressure_gpa": 2.957, "bulk_modulus_gpa": 131.141, "shear_modulus_gpa": 76.183, "failures": [], "structure_from_the_learned_potential": {"cubic_cell_side_angstrom": 9.739, "positions_angstrom": {"C": [[7.319, 7.741, 1.478], [3.259, 0.43, 8.959], [4.156, 4.37, 3.9], [2.423, 8.104, 8.023], [0.678, 3.657, 1.039], [7.503, 2.414, 9.041], [1.501, 1.034, 0.764], [3.109, 6.292, 0.068], [6.352, 2.756, 1.372], [0.93, 7.619, 5.814], [7.81, 4.987, 4.115], [7.042, 5.79, 5.182], [2.085, 7.326, 6.704], [3.986, 0.704, 3.376], [4.211, 9.191, 4.129], [1.761, 0.375, 6.827], [2.364, 6.781, 8.782], [1.452, 3.411, 3.654], [7.546, 2.399, 0.675], [8.171, 7.944, 8.853], [6.156, 1.888, 2.426], [8.092, 1.425, 5.625], [0.224, 4.027, 3.406], [9.654, 4.297, 2.06], [9.476, 7.901, 6.394], [8.819, 6.036, 0.57], [3.726, 7.247, 1.031], [3.482, 3.583, 4.944], [5.279, 3.494, 9.089], [2.058, 4.6, 7.281], [9.689, 0.454, 3.036], [4.652, 0.197, 8.5], [9.647, 1.149, 8.067], [1.724, 6.069, 7.624], [5.788, 6.305, 4.587], [9.71, 5.487, 9.3], [1.912, 0.844, 4.506], [7.558, 7.258, 7.711], [5.73, 9.332, 2.373], [6.312, 2.819, 8.414], [5.115, 0.889, 2.524], [0.96, 0.02, 1.908], [5.303, 8.486, 3.423], [0.516, 0.899, 4.375], [3.387, 7.49, 5.849], [3.635, 4.405, 7.278], [3.349, 6.549, 4.701], [1.41, 3.667, 8.363], [6.742, 6.022, 7.771], [2.735, 1.346, 3.471], [1.993, 2.46, 2.715], [0.29, 6.254, 8.169], [7.339, 1.537, 3.219], [1.432, 2.445, 1.442], [4.485, 5.764, 4.493], [4.144, 4.274, 8.687], [0.042, 4.581, 5.733], [6.639, 8.963, 1.402], [6.357, 2.37, 7.109], [9.494, 1.078, 5.535], [7.117, 6.965, 2.673], [3.676, 4.958, 0.087], [0.846, 0.466, 9.089], [5.368, 3.511, 0.735], [2.953, 0.92, 0.414], [6.822, 5.127, 6.526], [0.465, 0.936, 6.774], [1.381, 4.248, 5.95], [9.137, 7.331, 7.703], [5.865, 2.217, 4.902], [0.691, 4.275, 9.518], [7.884, 5.804, 2.843], [3.469, 8.92, 5.277], [9.201, 4.533, 4.475], [8.374, 1.73, 8.101], [7.125, 1.642, 4.596], [4.114, 4.388, 2.598], [2.048, 9.63, 8.235], [8.534, 1.628, 1.241], [4.03, 3.216, 6.271], [8.539, 1.261, 2.543], [2.15, 6.578, 3.976], [7.627, 1.774, 6.877], [2.459, 0.157, 5.644], [1.059, 7.287, 4.44], [8.152, 7.252, 0.42], [6.047, 7.329, 3.619], [2.079, 3.667, 4.886], [8.749, 5.364, 1.819], [4.354, 4.37, 1.276], [5.423, 2.606, 6.124]], "H": [[7.232, 4.079, 3.883], [8.089, 9.021, 8.837], [9.23, 5.002, 6.554], [0.454, 8.942, 1.393], [4.791, 7.341, 0.807], [4.774, 0.337, 7.427], [4.994, 8.923, 8.74], [6.99, 5.413, 8.638], [4.263, 7.269, 6.463], [4.049, 5.312, 6.832], [7.557, 4.352, 6.701], [5.886, 4.607, 6.452], [9.229, 9.23, 3.311], [7.677, 6.669, 5.33], [2.077, 6.061, 3.029], [3.276, 8.235, 0.978], [3.397, 2.383, 6.613], [6.812, 9.636, 0.579], [0.26, 9.354, 9.427], [5.324, 0.873, 9.016], [9.271, 1.281, 0.567], [3.714, 1.32, 1.064], [2.154, 2.955, 8.715], [3.495, 8.229, 7.922], [3.678, 6.897, 2.058], [5.704, 6.343, 7.932], [7.202, 7.962, 6.963], [0.663, 3.086, 7.833], [5.261, 2.483, 4.065], [0.18, 7.357, 3.814], [1.811, 9.292, 2.395], [8.67, 8.264, 5.771]]}}, "structure_relaxed_by_dft": {"cubic_cell_side_angstrom": 9.739, "positions_angstrom": {"C": [[7.34, 7.777, 1.484], [3.268, 0.419, 8.956], [4.175, 4.365, 3.917], [2.414, 8.104, 8.024], [0.669, 3.658, 1.026], [7.511, 2.417, 9.051], [1.514, 1.035, 0.763], [3.117, 6.289, 0.061], [6.375, 2.778, 1.383], [0.922, 7.638, 5.798], [7.799, 4.991, 4.114], [7.05, 5.786, 5.192], [2.07, 7.33, 6.698], [3.982, 0.724, 3.381], [4.188, 9.181, 4.118], [1.75, 0.356, 6.836], [2.38, 6.775, 8.777], [1.458, 3.463, 3.638], [7.579, 2.443, 0.687], [8.121, 7.937, 8.851], [6.189, 1.927, 2.445], [8.086, 1.383, 5.639], [0.213, 4.039, 3.404], [9.628, 4.293, 2.046], [9.461, 7.908, 6.364], [8.779, 6.018, 0.545], [3.765, 7.238, 1.021], [3.489, 3.547, 4.924], [5.283, 3.49, 9.089], [2.05, 4.603, 7.28], [9.701, 0.48, 3.044], [4.665, 0.153, 8.507], [9.653, 1.142, 8.079], [1.71, 6.074, 7.625], [5.794, 6.335, 4.6], [9.676, 5.483, 9.279], [1.912, 0.855, 4.517], [7.55, 7.229, 7.697], [5.757, 9.369, 2.412], [6.308, 2.799, 8.42], [5.146, 0.91, 2.587], [0.968, 0.021, 1.915], [5.285, 8.48, 3.418], [0.518, 0.916, 4.392], [3.378, 7.496, 5.855], [3.628, 4.396, 7.282], [3.352, 6.563, 4.686], [1.387, 3.666, 8.341], [6.733, 5.987, 7.779], [2.747, 1.379, 3.486], [1.995, 2.483, 2.711], [0.242, 6.238, 8.137], [7.378, 1.576, 3.228], [1.419, 2.443, 1.443], [4.485, 5.8, 4.514], [4.141, 4.26, 8.694], [0.038, 4.589, 5.732], [6.683, 9.013, 1.436], [6.344, 2.324, 7.126], [9.488, 1.067, 5.547], [7.133, 6.984, 2.673], [3.658, 4.933, 0.101], [0.85, 0.464, 9.101], [5.39, 3.526, 0.731], [2.967, 0.923, 0.41], [6.806, 5.101, 6.527], [0.462, 0.926, 6.788], [1.386, 4.262, 5.944], [9.098, 7.295, 7.648], [5.881, 2.229, 4.91], [0.678, 4.274, 9.508], [7.878, 5.816, 2.841], [3.467, 8.928, 5.273], [9.196, 4.54, 4.479], [8.374, 1.723, 8.116], [7.133, 1.623, 4.605], [4.152, 4.373, 2.611], [2.047, 9.622, 8.242], [8.572, 1.672, 1.248], [4.023, 3.188, 6.289], [8.575, 1.313, 2.553], [2.137, 6.601, 3.949], [7.62, 1.738, 6.892], [2.452, 0.16, 5.643], [1.052, 7.299, 4.413], [8.133, 7.253, 0.406], [6.047, 7.336, 3.607], [2.087, 3.713, 4.874], [8.729, 5.354, 1.802], [4.355, 4.365, 1.281], [5.41, 2.568, 6.141]], "H": [[7.226, 4.08, 3.866], [8.035, 9.021, 8.833], [9.228, 5.009, 6.561], [0.444, 8.95, 1.398], [4.844, 7.271, 0.83], [4.799, 0.27, 7.427], [4.985, 8.876, 8.777], [7.005, 5.388, 8.649], [4.254, 7.271, 6.471], [4.052, 5.308, 6.846], [7.541, 4.32, 6.69], [5.861, 4.59, 6.444], [9.239, 9.253, 3.32], [7.701, 6.652, 5.356], [2.071, 6.107, 2.985], [3.358, 8.245, 0.933], [3.386, 2.358, 6.635], [6.862, 9.697, 0.619], [0.257, 9.351, 9.437], [5.347, 0.828, 9.018], [9.286, 1.287, 0.572], [3.73, 1.31, 1.068], [2.107, 2.919, 8.68], [3.486, 8.23, 7.91], [3.658, 6.918, 2.057], [5.699, 6.316, 7.964], [7.167, 7.924, 6.951], [0.615, 3.123, 7.8], [5.304, 2.564, 4.076], [0.164, 7.369, 3.79], [1.812, 9.272, 2.401], [8.653, 8.269, 5.735]]}}, "run_times": ["melt and quenches on learned NEPs in LAMMPS, and an anneal on PET-MAD-S 1.6, 6 runs (123 atoms): 7,255 to 11,205 s each on 4 vCPUs (AMD EPYC).", "r²SCAN+rVV10 relaxation in VASP, 5 runs (123 atoms): 301 to 592 s each on 16 vCPUs (AMD EPYC).", "a step, with no result, 4 runs: 43 to 76 s each on 16 vCPUs (AMD EPYC).", "r²SCAN+rVV10 elastic constants in VASP, 5 runs (123 atoms): 765 to 1,457 s each on 16 vCPUs (AMD EPYC).", "HSE06 levels in VASP, 4 runs (123 atoms): 58 to 527 s each on 16 vCPUs (AMD EPYC).", "r²SCAN optical spectrum in VASP, 4 runs (123 atoms): 314 to 488 s each on 16 vCPUs (AMD EPYC)."]}